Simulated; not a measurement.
{"formula": "Cs2Cu2PaSe4", "space_group": "C2/m", "property": "orbital make-up of the electronic states", "method": {"name": "r²SCAN+rVV10, with Löwdin's projections of the states", "program": "our DFT code", "known_error": "In our tests on 61 crystals, our DFT code and VASP agreed within 0.05 eV on a centre and 1 point on a share nine times in ten, but another choice of orbitals often changes a share by 10 to 60% of itself, and typically moves a centre by 0.1 eV, or by 0.3 for an early metal's d and 0.7 for a metal's p."}, "notes": ["Our DFT code projects the states on free atoms' orbitals, made orthogonal by Löwdin's method, and our own script averages over energy, so counts and shares are approximate.", "A shell's centre is the mean energy of the middle 80% of its filled states, over all its element's atoms, and its marks are the means around their 10% and 90% points. Its count includes its share of the bonds, so a formally empty shell has one too.", "Energies are from the valence-band top, and states are counted down to −12 eV, or −17 for Cs 5p, Pa 6d and Se 4p. A shell may have gaps between its marks, so its centre is a mean and needn't be a level. Weight in a distant band can pull a mark far out, and the centre too.", "In reality the 5f states of Pa are much changed by spin–orbit coupling and by correlation, which are left out, so their figures are only a rough guide.", "The shares of the highest filled and the lowest empty state are means over any states that are degenerate with them. Those within 0.3 eV can differ, since a flatter band nearby can outweigh that state.", "The rest of the states lies in shells that aren't named, such as most elements' outer s, or in no orbital, as between the atoms. Most metals' empty p shells aren't projected on, so their neighbours' counts and shares take in part of that weight.", "The empty d shell of Cs isn't projected on, so the other atoms' shares take in part of that weight.", "The d shell of Pa is wide enough to take in part of the neighbours' states, so its weight in the filled states can be too high.", "These states are calculated without spin–orbit coupling, which would split Cs 5p and Se 4p.", "The remaining notes are on the crystal's structure and ground state.", "Few compounds of Pa have been made, so a missing competing phase is likelier than usual.", "A partly filled 5f shell has several states in r²SCAN, and a calculation can end in one that is up to 0.1 eV per atom above the lowest, with another gap and another ranking of the magnetic orders.", "r²SCAN puts the filled 5f levels of protactinium too high and the empty ones too low, so the real gap may be much wider than r²SCAN's.", "With spin–orbit coupling a gap in r²SCAN+rVV10 is usually too narrow, so it needn't be nearer the real one than the gap without.", "r²SCAN+rVV10 can choose the wrong magnetic order, or give one to a crystal that really has none."], "caution": "The crystal's structure or ground state is in some doubt; see the notes after the results.", "values": {"filled_shells": {"Cs 5p": {"electrons_per_atom": 6.0, "centre_eV": -9.85, "lower_mark_eV": -10.3, "upper_mark_eV": -9.5}, "Cu 3d": {"electrons_per_atom": 9.8, "centre_eV": -2.46, "lower_mark_eV": -4.0, "upper_mark_eV": -1.4}, "Pa 6d": {"electrons_per_atom": 2.5, "centre_eV": null, "lower_mark_eV": null, "upper_mark_eV": -1.9}, "Pa 5f": {"electrons_per_atom": 1.9, "centre_eV": -0.97, "lower_mark_eV": -3.6, "upper_mark_eV": 0.0}, "Se 4p": {"electrons_per_atom": 4.8, "centre_eV": -3.58, "lower_mark_eV": -5.1, "upper_mark_eV": -1.5}}, "shares_within_0.3_eV_of_the_valence_band_top_percent": {"Pa 5f": 96, "Cu 3d": 2, "Se 4p": 1, "the rest": 1}, "shares_within_0.3_eV_of_the_conduction_band_bottom_percent": {"Pa 5f": 49, "Pa 6d": 34, "Se 4p": 6, "Cu 3d": 2, "the rest": 9}, "shares_of_the_highest_filled_state_percent": {"Pa 5f": 95, "Cu 3d": 2, "Se 4p": 2}, "shares_of_the_lowest_empty_state_percent": {"Pa 6d": 70, "Se 4p": 8, "Cu 3d": 1, "the rest": 21}}, "structure": {"cell": {"a": 15.107, "b": 4.172, "c": 8.346, "beta": 108.11}, "sites": [["Cs", "4i", 0.1406, 0, 0.5619], ["Cu", "4i", 0.3226, 0, 0.0153], ["Pa", "2a", 0, 0, 0], ["Se", "4i", 0.1968, 0, 0.1552], ["Se", "4i", 0.4783, 0, 0.2252]], "relaxed_in": "r²SCAN+rVV10", "starting_structure": "a calculated one from the Alexandria database"}, "ground_state": {"method": "r²SCAN+rVV10", "program": "our DFT code", "energy_above_hull_meV_per_atom": 0, "magnetic_order": "antiferromagnetic"}, "notes_on_the_results": {"notes": ["Part of Pa 6d lies far down, among the s bands, which pull its lower mark down to −13.7 eV, and can pull its centre too, which comes out at −5.04 eV, so neither is given as a value.", "The highest energy at which Cs 5p holds most of the states is −9.44 eV, and the next band begins 3.55 eV above that.", "The remaining notes are on the crystal's structure and ground state.", "The ground state's moments on protactinium are the spins alone, without the orbital moments that spin–orbit coupling brings. The real moments on protactinium, and their order, may be quite different, or they may vanish.", "Against the structure on which the magnetic orders were first compared, the lowest one's relaxation strains the crystal by up to 2.4% and shifts atoms by up to 0.04 Å.", "The ground state's band edges weren't searched for again with spin–orbit coupling, so its gap with that may be too wide."]}, "run_times": {"this_property": ["Our DFT code, r²SCAN+rVV10 single point with density of states (18 atoms, 4×4×4 k-mesh, 392-point k-mesh for the density of states, spin-polarised): 9.6 min on 32 vCPUs (Intel Xeon)."]}}